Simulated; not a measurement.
{"material": "amorphous SiO₂/largely crystalline HfO₂ with an oxide layer of 75% Ce and 25% Dy", "family": "dipole layers between amorphous silica and largely crystalline hafnia", "design": {"dopant": "Ce", "codopant": "Dy", "share": 25}, "added_cations_1e14_per_cm2": {"Ce": 5.44, "Dy": 1.81}, "method": "Learned potentials made this structure. NEP89 quenched the two films, and PET-MAD relaxed them, and then, with every mass set to 25 u, melted the middle of the stack at 5000 K, held it at 3200 K for 4.5 ps, cooled it to 1400 K in 9 ps and then to 100 K, and relaxed it. r²SCAN in our DFT code at 500 eV (PAW, Γ point, dipole correction) then relaxed it for up to 12 steps, towards 0.12 eV/Å. Atoms tagged 0 stayed where the potentials put them, and those tagged 2 moved as one body. The undoped stacks' and crystalline oxides' values were calculated beforehand in our DFT code, with the same PAW files. A threshold shift is the vacuum step of a blank, which is the same stack with a layer of HfO₂, less this stack's. The learned potential is poor for open 4f shells, so it melted Y in place of Dy, and only the DFT relaxation tells the two apart. There Dy is trivalent, with its 4f electrons held in the core, so their levels are left out of the gap.", "check_against_measurements": "This method missed its check: for six elements, differences between mean shifts were 0.32 V off, where 0.25 was allowed and predicting no change gives 0.44. That supports a large change's direction, and not its size. The other quantities are unchecked. No measured shift was compared for Ce. Measured with Dy alone, in other stacks: about −0.25 V from a 1 nm cap, of which an unknown share reached the interface (Van Elshocht et al., Journal of Vacuum Science and Technology B 27, 209, 2009).", "limits": "There is no silicon channel, gate metal or fixed charge, and the layer was put at the interface by hand. The potentials have no explicit long-range electrostatics. PET-MAD's energies favour large dipoles more than r²SCAN's do, so it probably exaggerates differences between layers. The slab's free faces can set its gap. The melt's height is fixed by an assumed volume for each oxide, which the added thickness mostly repeats.", "note": "This is one small glass. Its step scatters from glass to glass by 0.6 to 1.2 V, depending on the layer, so only the mean of many is a prediction. A state's shares are as our DFT code divides it among the atoms, and another division would give other shares.", "caution": "Some of these results are doubtful; see the notes after them.", "zero_of_the_shifts": "The blank only adds HfO₂ to HfO₂, which should shift nothing, yet its vacuum step lies 0.26 ± 0.05 V from that of the stack with no layer, for an unknown cause. So the zero of these shifts is unsure by about that much, and those from the blank were mostly more negative than the measured ones.", "threshold_shift_of_all_cells_V": {"mean": -0.391, "standard_error": 0.057, "cells": 126, "mean_from_the_stack_with_no_layer": -0.13}, "r2SCAN": {"vacuum_step_hafnia_less_silica_eV": -1.404, "slab_gap_eV": 1.633, "highest_filled_state_shares": {"O": 0.94, "Si": 0.01, "Hf": 0.01, "Ce": 0.03, "Dy": 0.0}, "lowest_empty_state_shares": {"O": 0.04, "Si": 0.0, "Hf": 0.0, "Ce": 0.96, "Dy": 0.0}, "threshold_shift_V": -0.121, "largest_force_left_eV_per_angstrom": 0.074, "dopants": {"Ce": {"effective_coordination_number": 4.72, "oxygen_bond_angstrom": 2.216, "share_of_its_oxygens_on_Si": 0.52, "share_of_its_oxygens_on_Hf": 0.44}, "Dy": {"effective_coordination_number": 5.58, "oxygen_bond_angstrom": 2.265, "share_of_its_oxygens_on_Si": 0.67, "share_of_its_oxygens_on_Hf": 0.58}}, "Si_O_Si_bridges": 38, "oxygens_on_one_Si": 21, "O_O_bonds": 0}, "structure_from_the_learned_potentials": {"cell_angstrom": [10.5, 10.5, 29.0], "elements": "O Si Si O O O Si O O O O Si O Si Si O Si Si O O O Si Si O O O O O O O O O Si O O O Si Si O O O Si O O O O Si O Si O Si O O O O Si O O Si Si O O Si Si O O Si O Si O O O Hf O O Hf O O Hf O O O Hf Hf Hf O O Hf O O Hf O O Hf O O O Hf O O O O O O Hf Hf O O O O O O O O O O O Hf Hf O O O O O O Hf Hf O O Hf O O Hf Hf Hf O O O O Hf O Hf Hf Hf O O O O Ce O Ce O Ce O Dy Dy O O Ce O Ce O O Ce O O O", "tags": "11011110011110101111101110110111100101000000001100000110011111001001000012212211222112212211122211111112211121121222122111212212221122222111122111111111111111111111111", "positions_angstrom": [[3.326, 9.964, 12.618], [1.736, 8.084, 9.271], [0.545, 3.571, 8.726], [9.824, 0.924, 12.757], [10.441, 4.543, 9.859], [8.923, 8.84, 11.743], [2.145, 9.628, 11.604], [4.433, 6.752, 5.139], [5.133, 9.379, 5.635], [9.609, 1.342, 10.208], [4.825, 5.473, 9.376], [9.48, 5.484, 10.723], [3.436, 4.775, 11.968], [8.955, 9.348, 6.776], [5.956, 5.277, 16.767], [5.259, 4.156, 5.195], [1.761, 6.309, 15.035], [2.463, 4.064, 16.635], [10.188, 6.465, 11.789], [5.046, 1.797, 9.941], [8.576, 4.568, 11.693], [8.358, 6.497, 8.029], [10.279, 8.06, 11.51], [4.041, 2.137, 12.732], [6.114, 4.402, 12.62], [4.256, 7.725, 7.576], [8.696, 6.401, 9.61], [2.793, 7.031, 14.025], [6.817, 6.023, 7.953], [6.424, 4.537, 15.299], [1.002, 3.314, 16.434], [3.584, 2.96, 16.828], [6.119, 1.037, 9.063], [9.848, 2.943, 7.752], [9.446, 10.3, 7.99], [7.322, 6.259, 16.868], [4.066, 5.213, 5.573], [3.969, 0.698, 13.446], [5.896, 3.523, 7.605], [5.955, 1.586, 5.68], [10.474, 4.151, 5.462], [6.244, 3.152, 6.059], [1.408, 8.662, 7.813], [2.59, 8.597, 5.572], [10.284, 9.016, 5.85], [8.441, 7.936, 7.349], [7.16, 3.798, 11.532], [1.621, 2.644, 9.461], [6.064, 0.06, 6.293], [7.864, 3.404, 5.873], [1.165, 8.214, 6.279], [2.559, 4.74, 5.125], [1.379, 4.453, 7.628], [7.518, 1.717, 8.384], [7.317, 3.628, 19.986], [1.242, 4.994, 6.077], [0.971, 6.608, 6.108], [2.481, 6.636, 9.134], [0.192, 1.457, 11.463], [8.616, 0.721, 9.076], [7.278, 0.024, 9.932], [6.844, 4.054, 9.95], [9.262, 3.897, 6.537], [3.867, 6.323, 8.366], [1.461, 0.512, 11.122], [5.434, 0.229, 7.793], [4.122, 8.143, 5.978], [0.278, 8.095, 9.945], [6.134, 4.733, 8.666], [9.126, 5.378, 7.179], [7.634, 10.082, 6.136], [3.843, 5.244, 7.172], [3.973, 1.007, 16.758], [5.582, 7.518, 22.058], [5.581, 10.241, 21.864], [5.974, 9.334, 15.062], [9.082, 7.517, 22.056], [7.334, 5.031, 23.819], [0.428, 7.388, 18.529], [4.345, 9.449, 16.245], [9.084, 10.241, 21.865], [0.331, 2.591, 23.869], [9.082, 3.738, 23.446], [9.204, 4.734, 19.555], [7.197, 2.269, 18.514], [3.831, 5.032, 23.819], [9.08, 2.267, 22.056], [8.914, 9.662, 16.209], [3.831, 7.84, 23.871], [7.332, 2.59, 23.875], [9.065, 9.959, 19.749], [5.865, 1.489, 15.839], [3.787, 6.035, 20.28], [9.083, 8.988, 23.448], [0.333, 7.84, 23.871], [0.333, 10.282, 23.822], [2.254, 8.355, 18.736], [2.365, 4.563, 19.857], [8.9, 3.285, 18.01], [7.356, 8.954, 19.978], [7.482, 6.193, 19.964], [0.246, 8.859, 20.02], [10.268, 0.796, 15.91], [0.331, 5.032, 23.819], [2.083, 3.738, 23.446], [6.985, 7.631, 18.474], [9.224, 8.514, 18.115], [3.212, 0.951, 14.857], [7.332, 10.28, 23.822], [2.204, 0.676, 17.991], [5.189, 8.607, 18.765], [9.084, 4.991, 21.862], [9.33, 7.854, 15.478], [2.083, 10.24, 21.865], [5.583, 4.992, 21.863], [5.583, 2.267, 22.059], [7.333, 0.984, 20.201], [5.583, 3.738, 23.446], [7.332, 6.403, 22.346], [5.5, 1.064, 18.282], [7.848, 10.203, 14.578], [0.366, 6.138, 20.142], [2.083, 2.266, 22.057], [4.724, 6.086, 15.988], [3.832, 2.591, 23.872], [3.832, 1.151, 22.348], [5.523, 4.786, 19.75], [7.333, 7.839, 23.873], [2.081, 4.991, 21.863], [2.082, 8.987, 23.447], [8.704, 0.62, 18.046], [3.774, 0.395, 20.279], [0.331, 6.402, 22.345], [5.583, 8.988, 23.448], [0.331, 1.152, 22.346], [2.082, 7.518, 22.055], [3.832, 10.282, 23.823], [0.858, 2.784, 12.14], [0.349, 5.67, 14.536], [1.976, 10.088, 19.726], [5.557, 0.222, 13.534], [7.331, 1.152, 22.348], [3.832, 6.403, 22.345], [5.624, 10.235, 19.781], [3.99, 3.491, 19.836], [2.43, 5.104, 17.901], [9.735, 5.815, 17.877], [2.716, 8.948, 10.24], [4.63, 5.924, 13.703], [1.575, 7.135, 16.445], [0.183, 1.941, 17.964], [0.506, 3.593, 19.552], [0.144, 2.394, 14.363], [5.405, 6.184, 18.243], [7.806, 0.025, 12.297], [3.726, 7.558, 17.37], [8.883, 3.298, 14.718], [2.618, 4.868, 15.233], [6.578, 2.628, 14.326], [7.328, 2.265, 12.085], [3.227, 3.104, 10.97], [0.289, 0.862, 20.065], [5.812, 7.708, 13.968], [9.064, 5.796, 15.624], [7.046, 9.006, 16.783], [6.063, 3.927, 17.782], [1.038, 8.698, 12.33]]}, "structure_after_r2SCAN": {"cell_angstrom": [10.5, 10.5, 29.0], "elements": "O Si Si O O O Si O O O O Si O Si Si O Si Si O O O Si Si O O O O O O O O O Si O O O Si Si O O O Si O O O O Si O Si O Si O O O O Si O O Si Si O O Si Si O O Si O Si O O O Hf O O Hf O O Hf O O O Hf Hf Hf O O Hf O O Hf O O Hf O O O Hf O O O O O O Hf Hf O O O O O O O O O O O Hf Hf O O O O O O Hf Hf O O Hf O O Hf Hf Hf O O O O Hf O Hf Hf Hf O O O O Ce O Ce O Ce O Dy Dy O O Ce O Ce O O Ce O O O", "tags": "11011110011110101111101110110111100101000000001100000110011111001001000012212211222112212211122211111112211121121222122111212212221122222111122111111111111111111111111", "positions_angstrom": [[3.31, 9.985, 12.472], [1.731, 8.022, 9.24], [0.545, 3.571, 8.726], [9.837, 0.813, 12.61], [10.433, 4.506, 9.877], [8.905, 8.739, 11.67], [2.124, 9.561, 11.511], [4.433, 6.752, 5.139], [5.133, 9.379, 5.635], [9.609, 1.416, 10.118], [4.826, 5.469, 9.381], [9.47, 5.457, 10.72], [3.421, 4.799, 11.95], [8.955, 9.348, 6.776], [6.055, 5.038, 16.604], [5.259, 4.156, 5.195], [1.766, 6.165, 14.884], [2.527, 3.889, 16.434], [10.214, 6.412, 11.78], [5.079, 1.807, 9.925], [8.556, 4.552, 11.695], [8.358, 6.497, 8.029], [10.286, 8.0, 11.483], [4.076, 2.107, 12.684], [6.071, 4.29, 12.519], [4.256, 7.725, 7.576], [8.692, 6.381, 9.614], [2.805, 6.966, 13.954], [6.817, 6.023, 7.953], [6.592, 4.36, 15.132], [1.086, 3.098, 16.246], [3.672, 2.801, 16.604], [6.138, 1.035, 9.037], [9.848, 2.943, 7.752], [9.446, 10.3, 7.99], [7.395, 6.054, 16.682], [4.066, 5.213, 5.573], [4.042, 0.632, 13.324], [5.896, 3.523, 7.605], [5.955, 1.586, 5.68], [10.474, 4.151, 5.462], [6.244, 3.152, 6.059], [1.408, 8.662, 7.813], [2.59, 8.597, 5.572], [10.284, 9.016, 5.85], [8.441, 7.936, 7.349], [7.173, 3.738, 11.478], [1.64, 2.654, 9.456], [6.064, 0.06, 6.293], [7.864, 3.404, 5.873], [1.165, 8.214, 6.279], [2.559, 4.74, 5.125], [1.379, 4.453, 7.628], [7.511, 1.73, 8.336], [7.404, 3.33, 19.816], [1.242, 4.994, 6.077], [0.971, 6.608, 6.108], [2.454, 6.568, 9.094], [0.216, 1.381, 11.336], [8.617, 0.75, 9.024], [7.297, 0.027, 9.88], [6.872, 4.028, 9.91], [9.262, 3.897, 6.537], [3.867, 6.323, 8.366], [1.386, 0.362, 10.905], [5.434, 0.229, 7.793], [4.122, 8.143, 5.978], [0.284, 8.035, 9.924], [6.134, 4.733, 8.666], [9.126, 5.378, 7.179], [7.634, 10.082, 6.136], [3.843, 5.244, 7.172], [4.046, 0.828, 16.666], [5.712, 7.194, 21.862], [5.711, 9.917, 21.668], [6.034, 9.281, 14.986], [9.212, 7.194, 21.86], [7.464, 4.708, 23.623], [0.55, 7.108, 18.331], [4.407, 9.289, 16.176], [9.214, 9.917, 21.669], [0.461, 2.267, 23.673], [9.212, 3.415, 23.25], [9.301, 4.47, 19.375], [7.328, 1.988, 18.345], [3.961, 4.708, 23.623], [9.21, 1.943, 21.86], [9.022, 9.414, 16.03], [3.961, 7.516, 23.675], [7.461, 2.266, 23.679], [9.199, 9.672, 19.551], [5.959, 1.185, 15.681], [3.917, 5.748, 20.084], [9.213, 8.664, 23.252], [0.462, 7.516, 23.675], [0.462, 9.958, 23.626], [2.391, 8.074, 18.568], [2.473, 4.318, 19.657], [9.024, 3.022, 17.865], [7.492, 8.672, 19.784], [7.6, 5.901, 19.773], [0.368, 8.558, 19.835], [10.413, 0.531, 15.729], [0.461, 4.708, 23.623], [2.212, 3.414, 23.25], [7.091, 7.363, 18.3], [9.373, 8.277, 17.896], [3.312, 0.783, 14.757], [7.462, 9.957, 23.626], [2.3, 0.447, 17.835], [5.304, 8.325, 18.589], [9.213, 4.668, 21.666], [9.366, 7.636, 15.234], [2.212, 9.917, 21.668], [5.712, 4.668, 21.667], [5.712, 1.943, 21.863], [7.473, 0.685, 20.005], [5.712, 3.414, 23.25], [7.461, 6.079, 22.15], [5.604, 0.827, 18.127], [7.922, 10.086, 14.454], [0.504, 5.834, 19.945], [2.212, 1.942, 21.861], [4.779, 5.771, 15.836], [3.962, 2.267, 23.676], [3.961, 0.828, 22.151], [5.62, 4.492, 19.556], [7.462, 7.516, 23.677], [2.211, 4.668, 21.667], [2.212, 8.664, 23.251], [8.842, 0.375, 17.854], [3.9, 0.097, 20.079], [0.461, 6.078, 22.149], [5.713, 8.664, 23.252], [0.46, 0.828, 22.15], [2.211, 7.194, 21.859], [3.962, 9.958, 23.627], [0.964, 2.614, 12.102], [0.388, 5.499, 14.335], [2.097, 9.792, 19.552], [5.615, 0.112, 13.343], [7.461, 0.828, 22.152], [3.961, 6.079, 22.149], [5.752, 9.954, 19.593], [4.075, 3.215, 19.591], [2.485, 4.907, 17.715], [9.783, 5.572, 17.708], [2.752, 8.83, 10.208], [4.632, 5.836, 13.56], [1.552, 6.933, 16.317], [0.31, 1.694, 17.836], [0.635, 3.305, 19.361], [0.23, 2.128, 14.256], [5.505, 5.918, 18.066], [7.805, -0.079, 12.207], [3.845, 7.348, 17.17], [8.919, 3.043, 14.607], [2.638, 4.732, 15.05], [6.679, 2.469, 14.228], [7.369, 2.198, 11.997], [3.304, 3.093, 10.911], [0.41, 0.564, 19.874], [5.797, 7.65, 13.922], [9.112, 5.557, 15.436], [7.147, 8.795, 16.631], [6.204, 3.665, 17.572], [1.035, 8.662, 12.303]]}, "notes_on_the_results": {"known_limit": "Where our DFT code holds a lanthanide's 4f shell in the core, it uses pslibrary's PAW files with an added f projector. That projector was set by agreement with VASP, so a repeat in VASP isn't wholly independent. "}, "run_times": ["melt and quench of 2 cells with the learned potential PET-MAD, 64 runs (167 atoms): 2,269 to 6,037 s each on 4 vCPUs (AMD EPYC, Intel Xeon).", "r²SCAN relaxation in our DFT code, 127 runs (167 atoms): 453 to 4,989 s each on 16 vCPUs (AMD EPYC, Intel Xeon).", "HSE06 single point in our DFT code, 4 runs (167 atoms): 740 to 1,771 s each on 16 vCPUs (Intel Xeon).", "r²SCAN relaxation in our DFT code, with no result as it passed its time limit: 21,604 s on 16 vCPUs (Intel Xeon)."]}